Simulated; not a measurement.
{"kind": "a ferroelectric domain wall in a random alloy", "material": "Al₀.₅₈₃Sc₀.₄₁₇N", "phase": "wurtzite (P6₃mc), whose non-polar parent has flat hexagonal layers. That phase is assumed, and needn't be the stable one, nor switch in practice", "condition": "on its own relaxed lattice", "wall": "180° wall on (21-30), an IDB* with a kink every 2½ cells, whose step moves those kinks", "method": "Plane-wave PAW DFT at 0 K, with no applied field and no zero-point energy, in the DFT code, whose builds are named with the runs below. The main method is r²SCAN+rVV10, on whose forces the structures were relaxed. The periodic cell has 216 sites and two walls, and is 29 Å long. It holds one random arrangement (number 1), with the guests spread evenly over the planes, and its lattice is the single domain's, relaxed in the host's shape. The wall's energy is the mean of four walls, from two cells in which the domains have changed places, so that the alloy's local preference for either domain cancels. One wall was then put at four places, 1.1 Å apart, which climbing elastic bands join. The learned potential PET-MAD proposed starts and steps. It relaxed 6 shaken copies of each single domain, 11 of each place of the wall and several starting paths for each band, and DFT tried the lowest. A copy of a single domain in which a row had reversed wasn't counted, though in a rich alloy one can be lower. The values in r²SCAN, PBEsol, LDA and HSE06 are single points on the main method's structures, stretched as each one's lattice of the pure host is, which tend to agree better than separate relaxations would. In a rich alloy the pure host's stretch leaves the other methods under stress. The DFT code's energies are on a shifted 2×2×1 k-mesh, at a cutoff of 540 eV (510 in HSE06). Its search for lower electronic states was on for each of those points, which were closed shells, without spin. Each step reverses only two columns, so its barrier goes by the few cations in those, and no mean is given.", "numerical_checks": "One arrangement in a small cell is only a sample. Along one series of AlScN the wall's energy strayed from a smooth trend by up to about 20%. Barriers hold only for the cell that is named, since in AlN eight lone defects' effects on one changed by 100% of their mean size, on average, in a cell of twice the area.", "series": ["The 180° wall on (21-30), an IDB* with a kink every 2½ cells, whose step moves those kinks, in AlN alloyed with Sc, in arrangement 1, changing the share of its Al that is replaced", "The 180° wall on (21-30), an IDB* with a kink every 2½ cells, whose step moves those kinks, in AlN with about 42% of its Al replaced, in arrangement 1, changing the guests"], "lab_check": "No measured barrier or binding energy was found, nor any directly measured wall energy, so those are unchecked. The main method met five of six marks on walls' structure and gap, which were set beforehand. At GaN's (10-10) wall one domain's Ga layers lie 7.5 pm along c from the other's N layers, against a measured 8 ± 1 (7% less), and the wall expands by 4.7 pm, against 0 ± 4, which is the miss (1.7% of the planes' spacing; Labat et al., doi:10.1021/acsnano.5b03857). That plane is lower than (11-20), as is seen. The gap there is unchanged within 0.4%, where luminescence suggests a fall of 0.55% (arXiv:1607.04036). That met its mark only barely, so small changes of a gap shouldn't be trusted. In GaN with 31% Sc, the steps between facing columns are 2% larger for the metals, and 15% smaller for N, than those imaged in a film that its authors modelled at that share (arXiv:2312.08645).", "wall_energy_mJ_per_m2": {"r²SCAN+rVV10": 199, "r²SCAN": 193, "PBEsol": 186, "LDA": 195, "HSE06": 189}, "agreement": "The methods agree on the sign of the wall's energy, and span 7% of the largest value.", "frame": "The wall lies in the xy plane, with the domain A above it and B below, and a step moves it upwards, so that B grows. From the non-polar parent, A's cations are shifted against its anions towards +x, and B's towards −x, and at a 90° wall both towards +z as well. A row is a line of atoms along x.", "steps": [{"band": 1, "cations_in_the_rows_that_reverse": {"Al": 2, "Sc": 2}, "barrier_upwards_and_downwards_eV": {"r²SCAN+rVV10": [0.329, 0.221], "r²SCAN": [0.341, 0.231], "PBEsol": [0.314, 0.224], "LDA": [0.324, 0.23], "HSE06": [0.342, 0.236]}}, {"band": 2, "cations_in_the_rows_that_reverse": {"Al": 2, "Sc": 2}, "barrier_upwards_and_downwards_eV": {"r²SCAN+rVV10": [0.186, 0.722], "r²SCAN": [0.19, 0.73], "PBEsol": [0.174, 0.654], "LDA": [0.183, 0.669], "HSE06": [0.181, 0.737]}}, {"band": 3, "cations_in_the_rows_that_reverse": {"Al": 2, "Sc": 2}, "barrier_upwards_and_downwards_eV": {"r²SCAN+rVV10": [0.545, 0.476], "r²SCAN": [0.539, 0.469], "PBEsol": [0.468, 0.393], "LDA": [0.492, 0.415], "HSE06": [0.519, 0.444]}}], "in_r²SCAN+rVV10": {"lattice_Å": {"a": 3.305, "c": 4.99}, "shift_between_the_domains_as_a_share_of_the_pure_host's": 0.854, "wall's_area_in_the_cell_Å2": 87.3, "pure_host's_wall_energy_mJ_per_m2": 292, "bonds_and_charges": {"about": "An ion's neighbours are the counter-ions within 1.27 times the mean of its three shortest bonds.", "in_a_single_domain": {"Al": {"ions_by_number_of_neighbours": {"4": 63}, "shortest_mean_longest_bond_Å": [1.845, 1.917, 2.015], "least_and_most_Bader_charge": [2.48, 2.5]}, "N": {"least_and_most_Bader_charge": [-2.5, -1.81]}, "Sc": {"ions_by_number_of_neighbours": {"4": 41, "5": 4}, "shortest_mean_longest_bond_Å": [2.004, 2.088, 2.666], "least_and_most_Bader_charge": [1.86, 1.91]}}, "within_2.9_Å_of_the_walls": {"Al": {"ions_by_number_of_neighbours": {"4": 28}, "shortest_mean_longest_bond_Å": [1.848, 1.919, 2.021], "least_and_most_Bader_charge": [2.48, 2.5]}, "N": {"least_and_most_Bader_charge": [-2.5, -1.8]}, "Sc": {"ions_by_number_of_neighbours": {"4": 19, "5": 1}, "shortest_mean_longest_bond_Å": [2.0, 2.079, 2.469], "least_and_most_Bader_charge": [1.86, 1.91]}}}}, "gap_on_the_k-mesh,_which_misses_Γ,_in_a_single_domain_and_with_the_walls_eV": {"r²SCAN+rVV10": [3.82, 3.63], "HSE06": [4.73, 4.51]}, "structure_in_r²SCAN+rVV10": {"about": "The atoms within 2.9 Å of the plane where the domains were joined, in Å.", "cell": [[9.98, 0.0, 0.0], [0.0, 8.743, 0.0], [0.012, 3.055, 29.3]], "atoms": ["Al -0.444 2.528 -2.892", "Al 2.073 4.324 -2.577", "N 0.148 4.274 -2.423", "Al 7.107 4.405 -2.603", "N 5.259 4.513 -2.659", "Al -0.548 8.126 -1.786", "N 2.788 8.134 -1.833", "Sc 4.834 8.083 -1.836", "N 7.465 8.111 -1.856", "Sc 2.138 1.275 -1.628", "N -0.038 1.215 -1.534", "Al 7.106 1.317 -1.566", "N 5.170 1.334 -1.576", "Al -0.460 4.985 -0.787", "N 2.684 4.875 -0.899", "Sc 4.795 4.960 -0.706", "N 7.541 4.979 -0.783", "Sc 2.131 6.796 -0.476", "N -0.058 6.835 -0.442", "Al 7.118 6.817 -0.383", "N 5.152 6.891 -0.196", "Al 0.156 1.826 0.273", "N 2.144 1.800 0.332", "Sc 5.118 1.852 0.412", "N 7.221 1.955 0.235", "Sc 2.524 3.723 0.806", "N -0.293 3.662 0.597", "Al 7.725 3.698 0.689", "N 4.648 3.747 0.981", "Al 0.133 7.470 1.377", "N 2.057 7.371 1.473", "Al 5.325 7.389 1.596", "N 7.232 7.318 1.426", "Sc 2.668 0.533 1.843", "N -0.273 0.575 1.629", "Sc 7.611 0.577 1.766", "N 4.867 0.456 1.989", "Sc 0.032 4.337 2.585", "N 2.085 4.252 2.768", "Al 5.305 4.311 2.630", "N 7.280 4.289 2.526", "N -0.386 6.338 2.771", "Al 7.712 6.207 2.839"]}, "run_times": ["r²SCAN+rVV10 relaxation of the unit cell, with starts or steps proposed by the learned potential PET-MAD, and its Berry phases (4 atoms): 26 s on 8 vCPUs (AMD EPYC).", "r²SCAN+rVV10 relaxations and elastic bands of a clean wall in the DFT code, with starts or steps proposed by the learned potential PET-MAD (108 atoms): 710 s on 8 vCPUs (AMD EPYC).", "r²SCAN+rVV10 single points, with a search for lower electronic states (108 atoms): 142 s on 8 vCPUs (AMD EPYC).", "r²SCAN+rVV10 relaxations of the alloy's two single domains, in the DFT code, with starts or steps proposed by the learned potential PET-MAD (216 atoms): 499 s on 8 vCPUs (AMD EPYC).", "r²SCAN+rVV10 relaxations of the alloy with the wall at one place, in the DFT code, with starts or steps proposed by the learned potential PET-MAD, 5 runs (216 atoms): 255 to 377 s each on 8 vCPUs (AMD EPYC).", "r²SCAN+rVV10 elastic bands of one step of the wall, in the DFT code, with starts or steps proposed by the learned potential PET-MAD, 2 runs (216 atoms): 2,016 to 2,220 s each on 8 vCPUs (AMD EPYC).", "r²SCAN+rVV10 elastic bands of one step of the wall, in the DFT code, with starts or steps proposed by the learned potential PET-MAD (216 atoms): 1,262 s on 16 vCPUs (AMD EPYC).", "r²SCAN+rVV10 single points, with a search for lower electronic states (216 atoms): 1,516 s on 16 vCPUs (AMD EPYC).", "r²SCAN relaxation of the unit cell, with starts or steps proposed by the learned potential PET-MAD, and its Berry phases (4 atoms): 22 s on 8 vCPUs (AMD EPYC).", "r²SCAN single points, with a search for lower electronic states (216 atoms): 1,284 s on 16 vCPUs (AMD EPYC).", "PBEsol relaxation of the unit cell, with starts or steps proposed by the learned potential PET-MAD, and its Berry phases (4 atoms): 20 s on 8 vCPUs (AMD EPYC).", "PBEsol single points, with a search for lower electronic states (216 atoms): 261 s on 16 vCPUs (AMD EPYC).", "LDA relaxation of the unit cell, with starts or steps proposed by the learned potential PET-MAD, and its Berry phases (4 atoms): 17 s on 8 vCPUs (AMD EPYC).", "LDA single points, with a search for lower electronic states (216 atoms): 307 s on 16 vCPUs (AMD EPYC).", "HSE06 relaxation of the unit cell, with starts or steps proposed by the learned potential PET-MAD (4 atoms): 19 s on 8 vCPUs (AMD EPYC).", "HSE06 single points, with a search for lower electronic states (216 atoms): 158 s on one H200."]}